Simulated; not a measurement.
{"formula": "YNiSi3", "space_group": "Cmmm", "property": "relaxed structure and ground state", "method": {"name": "rev-vdW-DF2", "program": "VASP 6.6.1", "in_general": "The crystal is relaxed with density functional theory in VASP, a plane-wave PAW code, using rev-vdW-DF2, a nonlocal van der Waals functional, with spin. DFT starts from a learned potential's guess (PET-MAD or PET-OMat) where that lies near the starting structure, and from the starting structure too where the guess goes far. A few collinear magnetic orders are tried wherever a moment survives, and the relaxation keeps the starting symmetry unless such an order lowers it. All this is at 0 K, for perfectly ordered crystals, without zero-point energy, spin–orbit coupling or a Hubbard U. VASP gives the energies, forces and stresses, and our own optimiser moves the atoms and the cell, with the stress corrected for the finite cutoff."}, "values": {"volume_Å3_per_atom": 16.26, "density_g_per_cm3": 4.74, "formation_energy_eV_per_atom": -0.714, "band_gap_eV": 0.0, "magnetic_order": "none"}, "structure": {"cell": {"a": 3.929, "b": 20.965, "c": 3.948}, "sites": [["Y", "4i", 0, 0.1692, 0], ["Ni", "4j", 0, 0.3899, 0.5], ["Si", "4i", 0, 0.4438, 0], ["Si", "4j", 0, 0.0562, 0.5], ["Si", "4j", 0, 0.2822, 0.5]], "relaxed_in": "rev-vdW-DF2", "starting_structure": "a calculated one from the Materials Project", "before_relaxation": {"space_group": "Cmmm", "cell": {"a": 3.916, "b": 20.938, "c": 3.96}, "sites": [["Y", "4i", 0, 0.1688, 0], ["Ni", "4j", 0, 0.3902, 0.5], ["Si", "4i", 0, 0.4438, 0], ["Si", "4j", 0, 0.0562, 0.5], ["Si", "4j", 0, 0.2825, 0.5]]}}, "notes_on_the_results": {"notes": ["Relaxed YNiSi₃: space group Cmmm, 10 atoms in the primitive cell, 16.26 Å³ per atom, 4.74 g/cm³", "Neighbours: Y has 10 Si (4 at 2.96 and 6 at 3.08 Å) and 4 Ni at 3.05 Å. Ni has 5 Si (1 at 2.26 and 4 at 2.27 Å) and 4 Y at 3.05 Å. Si1 has 2 Ni at 2.27 Å, 1 Si at 2.36 Å and 2 Y at 3.08 Å [4 more Si at 2.78 Å]. Si2 has 2 Ni at 2.27 Å, 1 Si at 2.36 Å and 2 Y at 3.08 Å [4 more Si at 2.78 Å]. Si3 has 1 Ni at 2.26 Å, 2 Si at 2.38 Å and 6 Y (4 at 2.96 and 2 at 3.08 Å). The shortest Y–Y distance is 3.91 Å and Ni–Ni 3.93 Å.", "Formation energy: −0.714 eV per atom, from hcp Y (space group P6_3/mmc), ferromagnetic fcc Ni (space group Fm-3m) and Si (space group Fd-3m).", "Magnetism: no moments. No lower state came from starting with parallel spins.", "Band gap (rev-vdW-DF2): none, so it is a metal. The density of states at the Fermi level, averaged over about 0.1 eV, is 0.23 per eV per atom."]}, "run_times": {"this_calculation": ["VASP, rev-vdW-DF2 single point, 5 runs (10 atoms): from 79 s (160 k-points, light settings) to 3.1 min (160 k-points, spin-polarised, light settings) on 16 vCPUs (AMD EPYC), summing to 12 min.", "The learned potential PET-OMat, finite-difference Hessian to precondition DFT's relaxation, 2 runs (10 atoms): 11 to 12 s each on 4 vCPUs (AMD EPYC).", "VASP, rev-vdW-DF2 relaxation, 2 runs (10 atoms): 6.0 min (160 k-points, 5 steps) and 13 min (280 k-points, 8 steps) on 16 vCPUs.", "VASP, rev-vdW-DF2 single point with band energies (10 atoms, 280 k-points, bands at 150 k-points): 3.7 min on 16 vCPUs (AMD EPYC).", "Together these used 9.2 vCPU-hours."]}}